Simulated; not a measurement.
{"formula": "K2ReH9", "space_group": "P-62m", "property": "the gap in a hybrid made for molecules, with unscreened exchange at long range", "method": {"name": "a long-range corrected hybrid, starting from the crystal as relaxed in r²SCAN", "program": "dft", "settings": {"hybrid": "CAM-B3LYP"}, "run_in": "CAM-B3LYP", "as_run": ["The DFT code calculated the crystal as relaxed in r²SCAN, with no atom moved, in CAM-B3LYP, which has 19% exact exchange at short range and 65% at long range, with parameters fitted to molecules."], "in_general": "CAM-B3LYP (Yanai et al., 2004) and LC-ωPBE (Vydrov and Scuseria, 2006) lack a crystal's screening. Spin–orbit coupling and zero-point motion are left out. Allowing for those, in our tests CAM-B3LYP's gaps were 1 to 3 eV too wide in semiconductors and main-group oxides, and LC-ωPBE's 4 to 5, reaching 5 and 7 with partly filled d shells. CAM-B3LYP was within about 1 eV in alkali halides and alkaline-earth fluorides. The DFT code gives the levels and the moments. Our own scripts find the band edges, taking levels between the k-mesh's points from a like hybrid of shorter range."}, "notes": ["The DFT code calculated the crystal as relaxed in r²SCAN, with no atom moved, in CAM-B3LYP, which has 19% exact exchange at short range and 65% at long range, with parameters fitted to molecules."], "values": {"band_gap_by_CAM-B3LYP_in_eV": 9.48}, "structure": {"cell": {"a": 9.508, "c": 5.516}, "sites": [["K", "3f", 0.408, 0, 0], ["K", "3g", 0.7372, 0, 0.5], ["Re", "1a", 0, 0, 0], ["Re", "2d", "1/3", "2/3", 0.5], ["H", "3f", 0.8241, 0, 0], ["H", "6i", 0.1271, 0, 0.2155], ["H", "6k", 0.1435, 0.51, 0.5], ["H", "12l", 0.2228, 0.6909, 0.2786]], "relaxed_in": "r²SCAN", "starting_structure": "a measured one from the Crystallography Open Database"}, "notes_on_the_results": {"notes": ["Band gap (CAM-B3LYP): 9.48 eV, indirect, from L to Γ. The least direct gap is 9.57 eV, at H. r²SCAN's own gap is 5.66 eV, from L to K, and its least direct gap is 5.75 eV."]}, "run_times": {"this_calculation": ["CAM-B3LYP single point (36 atoms, 16 k-points): 51 s on 16 vCPUs (AMD EPYC).", "The DFT code, double-range-separated hybrid single point with band energies (36 atoms, 16 k-points, bands at 2 k-points): 44 s on 16 vCPUs (AMD EPYC).", "Together these used 25 vCPU-minutes."]}}